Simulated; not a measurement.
{"formula": "Sr2RhO4", "space_group": "I4/mmm", "property": "phonon spectrum", "method": {"name": "harmonic phonons by finite displacements in r²SCAN", "program": "Our DFT code for the forces and phonopy 4.13 for the interpolation, with our own scripts for the force constants and sums", "known_error": "In our tests of r²SCAN, 11 of 136 crystals with a measured structure had an imaginary mode, and in 7 crystals whose lowest mode was at 20i to 73i cm⁻¹, VASP's lay within 9 cm⁻¹ of it."}, "notes": ["The force constants are from frozen waves at 10 distinct wavevectors, on a superlattice that is at least 10 Å across.", "The electrons are smeared by 0.15 eV, which weakens any anomaly that comes from the Fermi surface.", "The zone's boundary is listed only where a wave doubles the cell.", "The k-points can move a metal's low modes far: in our tests a denser mesh raised one by half in one metal, and made a large imaginary one real in another.", "The spectrum is that of this magnetic state, and weak moments that the real metal lacks could hide an instability.", "The dispersion's lines are in the reciprocal axes of the conventional cell, and run from Γ up to the wave that doubles the primitive cell. A point with * is interpolated, which is least sure for the lowest branches, and can make a real mode imaginary.", "A negative frequency is an imaginary one.", "Wavevectors q are in the reciprocal axes of the conventional cell.", "The remaining notes are on the crystal's structure and ground state.", "A real form can lie above another if it is made at high pressure or temperature. DFT can also misrank two forms, as r²SCAN puts rutile above anatase, and hcp Co above bcc.", "Without a U, r²SCAN can turn an insulating oxide or halide with moments into a metal.", "r²SCAN can give a metal moments that are too large, or that the real one lacks, and can choose the wrong order."], "caution": "Some of these results are doubtful; see the notes after them.", "values": {"has_imaginary_modes": true, "most_imaginary_frequency_cm-1": -137, "most_imaginary_at": "q = (1/2, 1/2, 0)", "highest_frequency_cm-1": 744, "optical_frequencies_at_gamma_cm-1": [112, 112, 129, 129, 186, 190, 193, 193, 201, 236, 236, 260, 298, 298, 463, 554, 625, 625], "frequencies_at_zone_boundary_cm-1": {"q = (1/2, 1/2, 0)": [-137, -67, 31, 118, 130, 140, 141, 163, 166, 226, 236, 264, 296, 320, 337, 361, 371, 485, 505, 709, 742], "q = (1/2, 0, 1/2)": [10, 89, 98, 118, 132, 143, 149, 174, 183, 189, 225, 240, 243, 270, 316, 352, 381, 506, 519, 623, 744], "q = (0, 0, 1)": [70, 70, 91, 91, 132, 132, 141, 150, 169, 184, 197, 197, 213, 213, 293, 308, 308, 513, 575, 625, 625]}, "dispersion_cm-1": {"(ζ, 0, 0)": {"ζ = 0": [0, 0, 0, 112, 112, 129, 129, 186, 190, 193, 193, 201, 236, 236, 260, 298, 298, 463, 554, 625, 625], "ζ = 1/4*": [63, 63, 107, 113, 114, 134, 144, 147, 188, 189, 213, 220, 232, 241, 310, 311, 343, 472, 542, 625, 697], "ζ = 1/2": [-7, 89, 98, 121, 135, 138, 149, 172, 183, 190, 232, 235, 243, 271, 316, 346, 387, 502, 521, 623, 744], "ζ = 3/4*": [79, 86, 93, 110, 119, 144, 148, 162, 174, 191, 199, 219, 229, 229, 315, 320, 346, 512, 547, 625, 697], "ζ = 1": [70, 70, 91, 91, 132, 132, 141, 150, 169, 184, 197, 197, 213, 213, 293, 308, 308, 513, 575, 625, 625]}, "(ζ, ζ, 0)": {"ζ = 0": [0, 0, 0, 112, 112, 129, 129, 186, 190, 193, 193, 201, 236, 236, 260, 298, 298, 463, 554, 625, 625], "ζ = 1/8*": [28, 48, 89, 108, 116, 137, 140, 159, 175, 179, 208, 216, 220, 260, 286, 302, 326, 467, 548, 644, 653], "ζ = 1/4": [56, 77, 98, 108, 118, 118, 145, 147, 165, 176, 219, 231, 265, 291, 308, 315, 366, 476, 533, 689, 699], "ζ = 3/8*": [-103, 16, 56, 112, 121, 130, 139, 158, 171, 220, 223, 256, 304, 313, 314, 342, 376, 482, 514, 713, 728], "ζ = 1/2": [-137, -67, 31, 118, 130, 140, 141, 163, 166, 226, 236, 264, 296, 320, 337, 361, 371, 485, 505, 709, 742]}, "(0, 0, ζ)": {"ζ = 0": [0, 0, 0, 112, 112, 129, 129, 186, 190, 193, 193, 201, 236, 236, 260, 298, 298, 463, 554, 625, 625], "ζ = 1/4*": [22, 22, 42, 110, 110, 129, 129, 185, 188, 193, 193, 194, 232, 232, 270, 299, 299, 471, 556, 625, 625], "ζ = 1/2": [42, 42, 82, 105, 105, 130, 130, 181, 183, 185, 194, 194, 225, 225, 285, 303, 303, 490, 562, 625, 625], "ζ = 3/4*": [60, 60, 97, 97, 116, 131, 131, 167, 173, 185, 195, 195, 217, 217, 292, 307, 307, 507, 570, 625, 625], "ζ = 1": [70, 70, 91, 91, 132, 132, 141, 150, 169, 184, 197, 197, 213, 213, 293, 308, 308, 513, 575, 625, 625]}}, "density_of_states": {"bin_width_cm-1": 40, "percent_of_modes": [1, 5, 12, 16, 10, 9, 7, 8, 7, 3, 0, 1, 6, 3, 0, 2, 2, 3, 3], "percent_imaginary": 2.6}, "mean_frequency_cm-1": null, "zero_point_energy_meV_per_atom": null, "vibrational_entropy_J_per_K_mol_atoms": null, "isochoric_heat_capacity_J_per_K_mol_atoms": null}, "structure": {"cell": {"a": 3.889, "c": 12.643}, "sites": [["Sr", "4e", 0, 0, 0.3545], ["Rh", "2a", 0, 0, 0], ["O", "4c", 0, 0.5, 0], ["O", "4e", 0, 0, 0.162]], "relaxed_in": "r²SCAN", "starting_structure": "a calculated one from the Materials Project"}, "ground_state": {"method": "r²SCAN", "program": "our DFT code", "energy_above_hull_meV_per_atom": 12, "magnetic_order": "ferromagnetic", "kind_of_order_is_decided_in_this_method": false}, "notes_on_the_results": {"notes": ["The imaginary modes weren't calculated again with more k-points, although too few can make one where the bands are steep.", "There are imaginary modes at 3 of the 10 wavevectors that were calculated. The lowest calculated mode is 137i cm⁻¹ at q = (1/2, 1/2, 0). It has 100% of its kinetic energy on O, and moves the atoms mostly perpendicular to c. O moves furthest. So in r²SCAN the crystal would distort at 0 K, but that functional can invent such a mode in a magnetic metal. In our test it gave a stable ferromagnet (hcp Co) a mode of about 250i cm⁻¹ in two codes, where PBEsol has a real one at 266 cm⁻¹.", "The sums over the modes don't count as values, since they need every mode to be real. With every imaginary mode, which is 2.6% of all, taken as a real one of the same size, the sums over the zone give a mean frequency of 268 cm⁻¹, a zero-point energy of 49.8 meV per atom, and at 298 K an entropy of 26.9 and a heat capacity of 21.1 J/(K·mol of atoms). The lowest gap in the spectrum runs from 387 to 463 cm⁻¹.", "It's calculated as a metal, without LO–TO splitting, so if the real crystal has a gap, the top of each band of modes may be too low.", "The forces are those of its calculated ferromagnetic order at 0 K.", "The remaining notes are on the crystal's structure and ground state.", "The crystal lies 12 meV per atom above another structure of this formula, one from the Materials Project in space group I4_1/acd.", "The magnetic order is undecided, since the lowest states are too close to rank with confidence.", "The ground state leaves out spin–orbit coupling, which is strong on Rh, and can change or remove the moments, and with them the order and any gap."]}, "run_times": {"this_property": ["Our DFT code, r²SCAN single point (7 atoms, 1,024 k-points, spin-polarised): 27 s on 4 vCPUs (Intel Xeon).", "Our DFT code, r²SCAN single point, 48 runs (spin-polarised): from 17 s (7 atoms, 1,024 k-points) to 7.1 min (28 atoms, 256 k-points) on 16 vCPUs, summing to 1.8 h.", "phonopy, phonon spectrum and thermal properties from given force constants (7 atoms): 2 s on 4 vCPUs (AMD EPYC).", "phonopy, phonon density of states from given force constants (7 atoms): 2 s on 4 vCPUs (AMD EPYC).", "phonopy, phonon dispersion from given force constants (7 atoms): 2 s on 4 vCPUs (AMD EPYC).", "Together these used 29 vCPU-hours."]}}